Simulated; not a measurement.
{"formula": "Ca2(C2O4)Cl2·2H2O", "space_group": "C2/m", "property": "quasiparticle band gap", "method": {"name": "G₀W₀ from r²SCAN, without phonons or spin–orbit coupling", "program": "dft", "known_error": "In our tests on 11 crystals to which it gave over 7 eV, G₀W₀ from r²SCAN missed the measured band gap by 0.45 eV on average and by up to 0.9, and was too wide in all five oxides and too narrow in three of four fluorides."}, "notes": ["Excitons absorb light below this gap: by some tens of meV in a covalent semiconductor, by up to several tenths of an eV in an oxide, and by 1 to 4 eV where molecular ions or separate groups, such as NO₂⁻ or VO₄³⁻, hold them.", "The DFT code gives the quasiparticle levels, and our own scripts extrapolate them in plane waves and k-points and interpolate them onto a denser mesh of k-points.", "Coordinates of k are in the reciprocal axes of the conventional cell."], "caution": "Some of these results are doubtful; see the notes after them.", "structure": {"cell": {"a": 9.779, "b": 7.346, "c": 6.931, "beta": 130.84}, "sites": [["Ca", "4i", 0.1364, 0, 0.8866], ["H", "8j", 0.0903, 0.2722, 0.5282], ["C", "4g", 0, 0.3942, 0], ["O", "4h", 0, 0.1895, 0.5], ["O", "8j", 0.1108, 0.3178, 0.9916], ["Cl", "4i", 0.2362, 0, 0.3784]], "relaxed_in": "r²SCAN", "starting_structure": "a measured one from the Crystallography Open Database"}, "values": {"band_gap_eV": 7.24, "gap_type": "indirect", "valence_top_at": "zone-boundary point k = (0.5, 0.5, 0)", "conduction_bottom_at": "zone-boundary point k = (0, 0, 0.5)", "least_direct_gap_eV": 7.38, "least_direct_gap_at": "zone-boundary point k = (0, 0, 0.5)", "numerical_error_eV": 0.07, "quasiparticle_weight_at_valence_top": 0.81, "quasiparticle_weight_at_conduction_bottom": 0.82, "gap_between_the_same_states_in_r²SCAN_eV": 4.12, "gap_between_the_same_states_with_bare_exchange_eV": 13.8}, "ground_state": {"method": "r²SCAN", "program": "dft", "energy_above_hull_meV_per_atom": 2, "band_gap_eV": 4.07, "magnetic_order": "none"}, "notes_on_the_results": {"notes": ["In r²SCAN the valence-band top is at a point near k = (0.54, 0.37, −0.22), where G₀W₀'s band is too near its own top to tell which is higher.", "In r²SCAN the conduction-band bottom is at Γ, where G₀W₀'s band is too near its own bottom to tell which is lower.", "On 32 k-points, with the screening and the empty bands cut off at 100 eV, G₀W₀'s gap is an unconverged 7.03 eV. Extrapolating the mesh, from 16 and 32 points, changes that by 0.00 eV. Extrapolating the basis, by runs with harder PAW files and cutoffs of up to 260 eV on a coarser mesh, and by a remainder that is fitted to higher cutoffs in small cells, changes it by +0.22 eV. The numerical error is about ±0.07 eV, mostly from the basis."]}, "run_times": {"this_property": ["G₀W₀@r²SCAN quasiparticle energies with their ground state, 4 runs (16 atoms): from 13 s (4 k-points, 469 bands, 100 eV screening cutoff) to 41 s (4 k-points, 948 bands, 165 eV screening cutoff) on 4 vCPUs (Intel Xeon), summing to 1.9 min.", "G₀W₀@r²SCAN quasiparticle energies with their ground state, 2 runs (16 atoms): 21 s (32 k-points, 469 bands, 100 eV screening cutoff) and 25 s (4 k-points, 1,834 bands, 260 eV screening cutoff) on 16 vCPUs (Intel Xeon).", "r²SCAN single point with band energies (16 atoms, 45 k-points, bands at 8 k-points): 7 s on 4 vCPUs (Intel Xeon).", "Together these used 20 vCPU-minutes."]}}